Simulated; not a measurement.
{"formula": "Rb2VO(P2O7)", "space_group": "Pnma", "property": "band gap and magnetic moments under pressure", "method": {"name": "r²SCAN+U (U = 1 eV on V), from cells of slightly less and more volume with the shape and atoms relaxed, at 0 K", "program": "dft", "known_error": "In our tests of r²SCAN on nine mostly stiff crystals without moments, the gap's dE/d ln V was on average 1.0 eV from the measured one and its dE/dP 7 meV per GPa, though a soft crystal's error per GPa can be many times that, and those tests say nothing of a magnet's slopes."}, "notes": ["The remaining notes are on the crystal's structure and ground state.", "r²SCAN+U can choose the wrong magnetic order, or give one to a crystal that really has none.", "A U can give moments to a compound with one d electron that really has none, as it does the metal SrVO₃, and VO₂, whose ions really pair."], "caution": "Some of these results are doubtful; see the notes after them.", "values": {"gap_slope_with_pressure_meV_per_GPa": 22.8, "gap_slope_with_log_volume_eV": -0.65, "least_direct_gap_slope_with_log_volume_eV": -0.65, "log_moment_slope_with_log_volume": 0.06, "hydrostatic_bulk_modulus_GPa": 28.3}, "structure": {"cell": {"a": 12.465, "b": 7.206, "c": 9.547}, "sites": [["Rb", "4c", 0.1001, 0.25, 0.1322], ["Rb", "4c", 0.3958, 0.25, 0.9173], ["V", "4c", 0.2886, 0.25, 0.475], ["P", "8d", 0.1528, 0.0453, 0.7239], ["O", "4c", 0.1583, 0.25, 0.7947], ["O", "4c", 0.4087, 0.25, 0.5322], ["O", "8d", 0.0396, 0.5159, 0.7088], ["O", "8d", 0.2241, 0.5663, 0.8231], ["O", "8d", 0.2111, 0.0604, 0.5821]], "relaxed_in": "r²SCAN+U (U = 1 eV on V)", "starting_structure": "a calculated one from the Materials Project"}, "ground_state": {"method": "r²SCAN+U", "program": "dft", "energy_above_hull_meV_per_atom": 7, "band_gap_eV": 2.74, "magnetic_order": "ferromagnetic", "kind_of_order_is_decided_in_this_method": false}, "notes_on_the_results": {"notes": ["With 2% less and more volume (steps of 0.02 in ln V), and the shape and atoms relaxed, in the same magnetic order, the pressure changes by +0.59 and −0.54 GPa, which is a bulk modulus of 28.3 GPa. Each 1% of volume changes a by 0.63%, b by 0.20% and c by 0.18%.", "The r²SCAN+U gap changes by +13 meV when squeezed and by −13 meV when stretched, so dE/d ln V is −0.65 eV and dE/dP is 22.8 meV per GPa.", "The gap stays direct, so the least direct gap has nearly the same slope.", "The integral of the spin density's size, which is 0.10 μB per atom, changes by −0.13% when squeezed and by +0.12% when stretched, so d ln m/d ln V is 0.06. The net moment doesn't change.", "Its elastic constants didn't settle whether the structure is mechanically stable, and these results are for it with its symmetry kept.", "A slope of under 1 eV in the volume is within the method's error, so even its sign is unsure.", "The remaining notes are on the crystal's structure and ground state.", "The crystal lies 7 meV per atom above another structure of this formula, a measured one (COD 1530290) in space group P2_12_12_1.", "The magnetic order is undecided, since the lowest states are too close to rank with confidence."]}, "run_times": {"this_property": ["r²SCAN+U relaxation in a fixed cell, 8 runs (52 atoms, 48 k-points, spin-polarised): from 73 s (1 step) to 4.4 min (8 steps) on 16 vCPUs (Intel Xeon), summing to 22 min.", "r²SCAN+U single point with band energies, 3 runs (52 atoms, 48 k-points, bands at 22 k-points, spin-polarised): 64 to 85 s each on 16 vCPUs (Intel Xeon), summing to 3.8 min.", "Together these used 6.9 vCPU-hours."]}}